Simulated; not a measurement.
{"formula": "Cu2MnHfS4", "space_group": "I-42m", "property": "lattice thermal conductivity", "of": {"temperature_K": 600}, "method": {"name": "the phonons' Boltzmann equation with three-phonon, four-phonon and isotope scattering but none by spins, and wave-like tunnelling between branches, on forces from r²SCAN", "program": "The DFT code, phono3py 4.13 and FourPhonon 1.3, with our own scripts for the force constants", "known_error": "In our tests near 300 K, some in PBEsol, crystals that were too anharmonic for this method or had imaginary modes came out at 0.3 to 4 times the measured value."}, "notes": ["The crystal is taken as perfectly ordered, and any mixing of its elements on one kind of site, as in a solid solution, would usually lower the conductivity, and greatly if their masses differ widely.", "Wavevectors q are in the reciprocal axes of the conventional cell.", "The values leave out spin–orbit coupling.", "The remaining notes are on the crystal's structure and ground state.", "r²SCAN can choose the wrong magnetic order, or give one to a crystal that really has none."], "caution": "Some of these results are doubtful; see the notes after them.", "values": {"conductivity_W_per_m_K": null}, "structure": {"cell": {"a": 5.499, "c": 10.683}, "sites": [["Cu", "4d", 0, 0.5, 0.25], ["Mn", "2a", 0, 0, 0], ["Hf", "2b", 0, 0, 0.5], ["S", "8i", 0.2499, 0.2499, 0.1326]], "relaxed_in": "r²SCAN", "starting_structure": "a calculated one from the Alexandria database"}, "ground_state": {"method": "r²SCAN", "program": "dft", "energy_above_hull_meV_per_atom": 62, "magnetic_order": "antiferromagnetic"}, "notes_on_the_results": {"notes": ["The conductivity isn't settled, since in displacements as large as thermal motion's at 600 K the cubic forces are 30.9% of the harmonic ones, and we trust force constants of the lattice at rest only up to 30%. Its phonons' widths are on average 6.8% of their frequencies. The fitted force constants give no imaginary phonon.", "The solution itself came to 1.42 W/(m K), as a mean over directions. That and the figures below may be far off, and count as no values. In our tests, crystals that were too anharmonic mostly came out at 0.4 to 0.9 times their measured conductivities, but CuI at 4 times. The force constants were fitted to the forces in 68 randomly displaced supercells, with Born charges found by perturbation theory with PBEsol+U, on the crystal as relaxed in that, with a U of 3.9 eV on Mn.", "By direction, the solution came to 1.50 W/(m K) in the plane of a and b, and 1.28 along c.", "The forces are those of the antiferromagnetic state that was calculated, at 0 K. Its spins then have less symmetry than the crystal, so the fit averages the force constants over their domains, and misses the harmonic forces by 0.6%. Heat that the spins carry is left out, and so is their scattering of phonons. That scattering would lower the lattice's part, above all where the spins are disordered. In our test at 300 K, MnF₂, MnO and MnTe, and NiO and Fe₂O₃ with a U, came out at 0.7 to 1.4 times their measured conductivities, but Cr₂O₃ at 3.4 times.", "The heat capacity is 2.00 MJ/(m³ K). In displacements as large as classical thermal motion's, the cubic forces are 31% of the harmonic ones. The strongest bonds set that figure, which says little of a loosely held atom. Over all the modes, most of which carry little heat, the phonons' widths are on average 6.8% of their frequencies, and would be 2.7% without four-phonon scattering. Four-phonon collisions make 40% of the scattering of those that carry the heat.", "Half of the heat is carried by phonons below 30 cm⁻¹, and nine tenths below 64, in a spectrum that reaches 375 and whose widest gap runs from 157 to 240. Half is carried by free paths of over 26 nm, in modes that hold 0.52% of the heat capacity. Half is carried by phonons that are faster than 2.0 km/s, and half by those that live longer than 14 ps. These medians follow whichever modes still carry the heat, so more scattering can raise them.", "By frequency, 20% of the heat is carried below 20 cm⁻¹, and from there, in steps of 10 cm⁻¹, the shares are 28, 22, 12, 5, 5, 1 and 1%, with 5% above 90. By branch, counted from the lowest at each wavevector, the first 6 carry 28, 35, 23, 3, 2 and 2%, and the other 18 together 7%.", "These are the 8 modes with the largest shares of the heat on this mesh of 1,210 wavevectors, each with its number of equivalent wavevectors, its frequency, speed and lifetime, and their joint share: branch 3 at q = (1/11, 0, 0), ×4, 24 cm⁻¹, 4.2 km/s, 35 ps, 7.2%; branch 2 at q = (1/11, 0, 0), ×4, 13 cm⁻¹, 2.3 km/s, 100 ps, 6.2%; branch 3 at q = (1/11, 1/11, 0), ×4, 36 cm⁻¹, 4.4 km/s, 22 ps, 4.5%; branch 1 at q = (1/11, 0, 1/5), ×8, 14 cm⁻¹, 1.7 km/s, 62 ps, 4.0%; branch 3 at q = (0, 0, 1/5), ×2, 27 cm⁻¹, 4.2 km/s, 31 ps, 3.9%; branch 2 at q = (1/11, 0, 1/5), ×8, 20 cm⁻¹, 2.3 km/s, 23 ps, 2.8%; branch 2 at q = (2/11, 1/11, 1/5), ×16, 26 cm⁻¹, 2.2 km/s, 16 ps, 2.5%; branch 3 at q = (1/11, 0, 1/5), ×8, 36 cm⁻¹, 4.1 km/s, 6.3 ps, 2.3%. The modes nearest Γ also stand for the longer waves that the mesh misses, so their shares, and those of the lowest frequencies, depend on the mesh. The four-phonon rates are sampled at random, so the lifetime and share of a mode that is scattered mostly that way can be far off.", "It would be 85% higher without four-phonon scattering, the same with one isotope of each element, and the same by relaxation times, which treat every collision as resisting the flow. The rise without four-phonon scattering is more than those collisions' share suggests, partly since it rests on modes with little other scattering, which are sampled coarsely. Tunnelling between modes gives 12% of it, or 0.18 W/(m K), which is left out of the shares of the heat above. Our own correction for the longest sound waves, which phono3py's mesh samples poorly, gives 14% of the conductivity. In grains of 100 nm, whose walls scatter every phonon, it is 1.04 W/(m K), or 73% as much. That includes 0.18 W/(m K) of tunnelling, which was calculated again with the walls' scattering added to the modes' widths. Of the heat in those grains, tunnelling aside, half is carried below 36 cm⁻¹ and nine tenths below 70, and the lowest three branches carry 81%. With tunnelling, the conductivity within such a grain is 1.09 W/(m K) along a, 1.09 along b and 0.93 along c. Tunnelling isn't calculated again for the mean values without four-phonon scattering and with one isotope of each element, but is held at 0.18 W/(m K).", "By the fitted force constants, the lowest optical mode at Γ is 55 cm⁻¹, moving the atoms mostly along c, with 89% of its kinetic energy on Cu and 11% on S; and the lowest mode of the waves that double the cell, at q = (1/2, 1/2, 0), is 46 cm⁻¹, with 38% of its kinetic energy on Cu, 28% on Mn, 24% on S and 10% on Hf. A mode can be low because its atoms are heavy, so these shares needn't show which atom is held most loosely.", "At 600 K its phonons are strongly damped. Heat then also shifts their frequencies, which is left out, and can change the value by a third or more.", "A separate calculation of its harmonic spectrum, by frozen waves, found no imaginary mode at its own wavevectors.", "The remaining notes are on the crystal's structure and ground state.", "Without a U, the gap in r²SCAN of a compound with moments on an open d shell can be several times too narrow."]}, "run_times": {"this_property": ["Drawing of randomly displaced supercells: 2 s on 4 vCPUs (AMD EPYC).", "r²SCAN single point, 72 runs (spin-polarised): from 15 s (48 atoms, 2×2×2 k-mesh) to 3.0 min (80 atoms, 2×2×2 k-mesh) on 16 vCPUs, summing to 65 min.", "PBEsol+U single point, 2 runs (16 atoms, spin-polarised): 12 s (36 k-points) and 26 s (128 k-points) on 4 vCPUs (AMD EPYC).", "PBEsol+U relaxation (16 atoms, 36 k-points, spin-polarised, 6 steps): 12 s on 16 vCPUs (AMD EPYC).", "PBEsol+U single point with band energies (16 atoms, 128 k-points, bands at 53 k-points, spin-polarised): 27 s on 16 vCPUs (Intel Xeon).", "PBEsol+U single point with band energies (16 atoms, 128 k-points, bands at 8 k-points, spin-polarised): 93 s on 4 vCPUs (Intel Xeon).", "PBEsol+U DFPT permittivity and Born charges with their ground state (16 atoms, 72 k-points, further k-points of its own for the field's response, spin-polarised): 54 s on 16 vCPUs (AMD EPYC).", "phono3py and FourPhonon, phonon Boltzmann transport with three-phonon scattering and randomly sampled four-phonon processes, after a fit of force constants to given forces (8 atoms, 1,210 three-phonon q-points): 3.6 min on 16 vCPUs (AMD EPYC).", "Together these used 19 vCPU-hours."]}}